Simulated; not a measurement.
{"formula": "Y5NiS4", "space_group": "C2/m", "property": "Bader charges", "method": {"name": "r²SCAN, with Bader's analysis of the density", "program": "our DFT code", "known_error": "In our tests on over 100 crystals, our DFT code's and VASP's mean charges of an element differed by 0.01 e in the median, and by about 0.3 e at most, in perchlorates, where our DFT code's match a calculation with all the electrons."}, "notes": ["Sites are numbered by element in the order of the structure's list, and are given only where an element's atoms differ by 0.05 e or more.", "A Bader charge is not an oxidation state: in a salt it's usually smaller, and in an alloy it also counts how the atoms share the space.", "Our own script averages the atoms' charges, and gives any maximum of the density on a bond between two like atoms of a non-metal or metalloid to those atoms.", "Electrons between the atoms, as in an electride, count as an atom's unless the density has a maximum there."], "values": {"mean_charges_e": {"Y": 1.72, "Ni": -2.16, "S": -1.62}, "charges_of_unlike_sites_e": {"Y1": 1.81, "Y2": 1.74, "Y3": 1.67}, "mean_basin_volumes_Å3": {"Y": 15.5, "Ni": 28.5, "S": 27.2}}, "structure": {"cell": {"a": 13.22, "b": 3.853, "c": 9.738, "beta": 119.99}, "sites": [["Y", "2a", 0, 0, 0], ["Y", "4i", 0.1946, 0, 0.7914], ["Y", "4i", 0.4057, 0, 0.5945], ["Ni", "2c", 0, 0, 0.5], ["S", "4i", 0.196, 0, 0.2976], ["S", "4i", 0.396, 0, 0.0904]], "relaxed_in": "r²SCAN", "starting_structure": "a calculated one from the Alexandria database"}, "ground_state": {"method": "r²SCAN", "program": "our DFT code", "energy_above_hull_meV_per_atom": 22, "magnetic_order": "none"}, "run_times": {"this_property": ["Our DFT code, r²SCAN single point with Bader charges (10 atoms, 432 k-points): 14 s on 16 vCPUs (AMD EPYC)."]}}